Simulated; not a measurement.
{"formula": "C15H12N2O4S", "space_group": "P-1", "property": "effective masses", "method": {"name": "r²SCAN+rVV10 without spin–orbit coupling or phonons, as the bare bands' conductivity masses, averaged over each edge's carriers at 300 K", "program": "The DFT code and BoltzTraP2 26.3.1", "known_error": "We have no test on crystals of molecules or on bands as narrow as its electrons', whose masses depend strongly on the functional, and whose real carriers often hop as small polarons."}, "notes": ["A carrier's mass is the harmonic mean over directions.", "The distance to the next band is the least at one k-point, among the states within 0.1 eV of the edge.", "A density-of-states mass gives the effective density of states at 300 K, and can lie under the conductivity mass where a band isn't parabolic.", "Coordinates of k are in the reciprocal axes of the conventional cell."], "caution": "The crystal's structure or ground state is in some doubt; see the notes after the results.", "values": {"electron_mass_mₑ": 17, "electron_masses_by_direction_mₑ": {"at 13° from [1−10]": 14, "at 20° from [111]": 16, "at 21° from [11−1]": 26}, "electron_density_of_states_mass_mₑ": 12, "effective_density_of_conduction_states_at_300_K_per_cm3": 1.1e+21, "conduction_bottom_at": "zone-boundary point k = (0, 0, 0.5)", "distance_to_the_next_conduction_band_eV": 0.0, "hole_mass_mₑ": 2.9, "hole_masses_by_direction_mₑ": {"at 2° from b": 1.1, "at 17° from the normal to the bc plane": 6.7, "at 2° from the normal to the ab plane": 38}, "hole_density_of_states_mass_mₑ": 4.3, "effective_density_of_valence_states_at_300_K_per_cm3": 2.2e+20, "valence_top_at": "zone-boundary point k = (0.5, 0, −0.5)", "distance_to_the_next_valence_band_eV": 0.11}, "structure": {"cell": {"a": 7.986, "b": 9.456, "c": 10.066, "alpha": 106.45, "beta": 96.96, "gamma": 113.54}, "sites": [["C", "2i", 0.0096, 0.2613, 0.1263], ["C", "2i", 0.0694, 0.4341, 0.1944], ["C", "2i", 0.0843, 0.2251, 0.0133], ["C", "2i", 0.1357, 0.7843, 0.6924], ["C", "2i", 0.1582, 0.631, 0.6806], ["C", "2i", 0.1915, 0.5299, 0.1329], ["C", "2i", 0.2114, 0.1751, 0.6438], ["C", "2i", 0.2614, 0.8175, 0.2819], ["C", "2i", 0.2762, 0.7069, 0.1665], ["C", "2i", 0.295, 0.0904, 0.4358], ["C", "2i", 0.3091, 0.9852, 0.3121], ["C", "2i", 0.3314, 0.2414, 0.4203], ["C", "2i", 0.3441, 0.3486, 0.6563], ["C", "2i", 0.3708, 0.2306, 0.2885], ["C", "2i", 0.3844, 0.7681, 0.0761], ["H", "2i", 0.0142, 0.7562, 0.6082], ["H", "2i", 0.0674, 0.1061, 0.9464], ["H", "2i", 0.0642, 0.1464, 0.6009], ["H", "2i", 0.179, 0.5783, 0.5765], ["H", "2i", 0.1987, 0.769, 0.359], ["H", "2i", 0.2285, 0.1618, 0.748], ["H", "2i", 0.2636, 0.8792, 0.6844], ["H", "2i", 0.2778, 0.661, 0.7668], ["H", "2i", 0.3095, 0.4368, 0.7278], ["H", "2i", 0.3787, 0.0415, 0.1264], ["H", "2i", 0.4024, 0.3177, 0.2344], ["H", "2i", 0.4914, 0.377, 0.6981], ["O", "2i", 0.0102, 0.4961, 0.3082], ["O", "2i", 0.1097, 0.8548, 0.8307], ["O", "2i", 0.2528, 0.0529, 0.5511], ["O", "2i", 0.3237, 0.3689, 0.52], ["N", "2i", 0.3578, 0.0777, 0.2251], ["N", "2i", 0.4809, 0.8203, 1.0066], ["S", "2i", 0.231, 0.4026, 0.9921]], "relaxed_in": "r²SCAN+rVV10", "starting_structure": "a measured one from the Crystallography Open Database"}, "ground_state": {"method": "r²SCAN+rVV10", "program": "dft", "energy_above_hull_meV_per_atom": 336, "magnetic_order": "none"}, "notes_on_the_results": {"notes": ["The remaining notes are on the crystal's structure and ground state.", "In our tests on crystals of molecules, so narrow a gap in r²SCAN+rVV10 was typically 25 to 40% narrower than HSE06's, which may itself be too narrow."]}, "run_times": {"this_property": ["r²SCAN+rVV10 single point with band energies, 6 runs (68 atoms, 18 k-points): from 11 s (bands at 1 k-point) to 69 s (bands at 320 k-points) on 16 vCPUs, summing to 3.6 min.", "BoltzTraP2, band interpolation and Boltzmann transport (68 atoms, 4 bands, 472 irreducible k-points): 5 s on 4 vCPUs (AMD EPYC).", "Together these used 58 vCPU-minutes."]}}